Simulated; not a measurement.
{"formula": "AgCrSe2", "space_group": "P-3m1", "property": "relaxed structure and formation energy", "method": {"name": "r²SCAN", "program": "dft", "known_error": "On compounds other than oxides and halides in our tests, it missed measured formation enthalpies by 0.06 eV per atom and volumes by 1.6% on average. Its competing phases and elements may have used any of our builds. Put on one zero, their energies agreed within 0.13 meV per atom in nine of ten, but about one magnetic run in fifty ended in another state."}, "notes": ["A learned potential took the relaxation's first steps, and DFT finished it. No distortion of lower symmetry was looked for, except any that an order of spins or orbitals brings, so the crystal may be unstable against one.", "The hull is built from a list of measured and predicted phases of these elements, in the same method. Most of those were relaxed by a learned potential and then loosely by DFT, which in a few left the potential's cell as it was.", "In our tests the cohesive energies of 22 transition metals missed by 0.4 eV per atom on average, and a compound carries its elements' errors in proportion.", "The formation energy is relative to fcc Ag, antiferromagnetic bcc Cr and trigonal Se.", "r²SCAN can choose the wrong magnetic order, or give one to a crystal that really has none."], "caution": "Some of these results are doubtful; see the notes after them.", "structure": {"cell": {"a": 3.749, "c": 6.522}, "sites": [["Ag", "1a", 0, 0, 0], ["Cr", "1b", 0, 0, 0.5], ["Se", "2d", "1/3", "2/3", 0.2879]], "relaxed_in": "r²SCAN", "before_relaxation": {"source": "a calculated one from the Open Quantum Materials Database", "space_group": "P-3m1", "cell": {"a": 3.776, "c": 6.449}, "sites": [["Ag", "1a", 0, 0, 0], ["Cr", "1b", 0, 0, 0.5], ["Se", "2d", "1/3", "2/3", 0.2898]]}}, "values": {"formation_energy_eV_per_atom": -0.565, "energy_above_hull_meV_per_atom": 15, "cohesive_energy_eV_per_atom": 3.42, "band_gap_eV": 0.3, "gap_is_direct": false, "least_direct_gap_eV": 0.61, "density_g_per_cm3": 6.65, "volume_Å3_per_atom": 19.84, "magnetic_order": "ferromagnetic", "kind_of_order_is_decided_in_this_method": true, "net_moment_μB_per_formula_unit": 3.0, "dimensions_of_bonding": 3, "is_polar": false, "nearest_neighbours_Å": {"Cr–Se": 2.57, "Ag–Se": 2.87}, "neighbours": {"Ag": "6 Se at 2.87 Å [AgSe₆ octahedron, angles 82 to 98°]", "Cr": "6 Se at 2.57 Å [CrSe₆ octahedron, angles 86 to 94°]", "Se": "3 Cr at 2.57 Å and 3 Ag at 2.87 Å"}, "shortest_distances_of_other_pairs_Å": {"Ag–Cr": 3.26, "Ag–Ag": 3.75, "Cr–Cr": 3.75}, "lowest_mixture_of_other_formulas": [{"formula": "Cr2Se3", "space_group": "R-3", "share_of_atoms": 0.625, "formation_energy_eV_per_atom": -0.834, "structure_is_from": "the Materials Project"}, {"formula": "Ag2Se", "space_group": "P2_12_12_1", "share_of_atoms": 0.375, "formation_energy_eV_per_atom": -0.132, "structure_is_from": "the Materials Project"}], "energy_above_that_mixture_meV_per_atom": 6}, "measured": ["Measured on AgCrSe2 (ordered layered phase, R3m): band gap 0.5 eV (single crystal, optical conductivity from reflectivity).", "Measured on AgCrSe2 (hexagonal delafossite-type, polar R3m): saturation moment per atom 0.7 μB (single crystal, in a saturating field, pulsed-field magnetization).", "Measured on CrAgSe2 (R3m): smallest direct gap 0.84 eV (film, 100 nm, optical absorption edge).", "Measured on CrAgSe2 (R3m): volume 20.66 Å³/atom (4 K, diffraction).", "Measured on CrAgSe2 (R3m): volume 20.74 Å³/atom (300 K, diffraction)."], "notes_on_the_results": {"notes": ["Through its 6 Se, Ag shares faces with 2 Cr, edges with 6 Ag, and corners with 12 Cr. Through its 6 Se, Cr shares faces with 2 Ag, edges with 6 Cr, and corners with 12 Ag.", "The crystal lies 15 meV per atom above another structure of this formula, a measured one (COD 9012117) in space group R3m. That structure has a formation energy of −0.580 eV per atom and 21.2 Å³ per atom, and is listed with 4 atoms in its primitive cell. On its own mesh of k-points, that structure's gap is 0.6 eV in r²SCAN (a full calculation may find another magnetic order, and a gap that differs by about 1 eV).", "The gap depends on the magnetic order: on the k-points of the final runs in r²SCAN, an order with opposed spins at +2.5 meV per Cr has a gap about 0.3 eV wider than the given order's.", "The band gap is indirect, from A to a point near k = (0.28, 0, 0.35). Both edges of the gap belong to the majority spin. The least direct gap within one spin lies at a point near k = (0.27, 0, 0.24). Here k is in the reciprocal axes of the conventional cell.", "Calculated moments can open a gap as narrow as this crystal's in one that is really a metal, as r²SCAN's do in TaSe₂, though a real gap may also be wider."]}, "run_times": {"relaxation_and_ground_state": ["The learned potential PET-OMat, first guess at the structure, which DFT may not use (4 atoms): 7 s on 4 vCPUs (Intel Xeon).", "r²SCAN single point, 8 runs: from 2 s (4 atoms, 288 k-points, light settings) to 12 s (8 atoms, 288 k-points, spin-polarised) on 4 vCPUs, summing to 61 s.", "r²SCAN single point, 3 runs (16 atoms, 72 k-points, spin-polarised, light settings): 18 to 26 s each on 16 vCPUs (Intel Xeon), summing to 62 s.", "r²SCAN relaxation (4 atoms, 288 k-points, spin-polarised, 6 steps): 15 s on 4 vCPUs (Intel Xeon).", "r²SCAN single point with band energies, 3 runs (4 atoms, 576 k-points, spin-polarised): from 12 s (bands at 45 k-points) to 17 s (bands at 179 k-points) on 4 vCPUs (Intel Xeon), summing to 43 s.", "Together these used 25 vCPU-minutes."]}}